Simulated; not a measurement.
{"formula": "RhSbTe", "space_group": "P2_1/c", "property": "Mössbauer parameters", "of": {"nucleus": "121Sb"}, "method": {"name": "r²SCAN", "program": "dft", "known_error": "In our tests its isomer shifts missed 16 measured ones by 0.5 mm/s on average, and its quadrupole couplings missed 83 measured ones of various elements, three of them Sb's, by 10% in the median."}, "notes": ["The parameters are for atoms at rest. Velocities are for the γ ray of 37.13 keV. The coupling is eQVzz, for the ground level's tabulated quadrupole moment Q of −543 mb (Stone, IAEA, INDC(NDS)-0833, 2021).", "The isomer shift is against InSb, from the density at the nucleus by a straight line that is fitted to the measured shifts of 16 sites. In our tests that line put InSb itself at +0.47 mm/s, and not at zero. How well it ranks similar crystals hasn't been tested.", "Spin–orbit coupling is left out, which can move the gradients at and beside Sb and Te. In our tests it moved some heavy elements' by next to nothing, and Bi's in Bi₂Se₃ by over half."], "structure": {"cell": {"a": 6.696, "b": 6.451, "c": 6.672, "beta": 105.35}, "sites": [["Rh", "4e", 0.2468, 0.0043, 0.2507], ["Sb", "4e", 0.1358, 0.1333, 0.8625], ["Te", "4e", 0.3538, 0.6316, 0.1462]], "relaxed_in": "r²SCAN", "starting_structure": "a calculated one from the Alexandria database"}, "values": {"sites": {"Sb": {"isomer_shift_mm_per_s": -0.24, "quadrupole_coupling_mm_per_s": -13.16, "Vzz_1e21_V_per_m2": 30.0, "asymmetry": 0.06, "Vzz_axis": "towards a neighbouring Te"}}}, "ground_state": {"method": "r²SCAN", "program": "dft", "energy_above_hull_meV_per_atom": 0, "magnetic_order": "none"}, "notes_on_the_results": {"notes": ["By Löwdin's projections, Sb's valence shell holds 1.67 s and 3.18 p electrons, of which the p orbital along the axis of Vzz holds 0.89 electrons, and the two across it 1.15 each on average. These counts move charge from anions to cations, so they compare only between sites with like neighbours, and to about 0.03 electron. In our tests such counts followed large changes of a gradient, but not always those of about 10%. In a few test crystals an s electron was worth about −19 mm/s of shift, and a p electron +1."]}, "run_times": {"this_property": ["r²SCAN single point with electric field gradients, 2 runs (12 atoms): 21 s (336 k-points) and 57 s (640 k-points) on 16 vCPUs (Intel Xeon).", "r²SCAN single point (12 atoms, 336 k-points): 29 s on 16 vCPUs (Intel Xeon).", "Together these used 29 vCPU-minutes."]}}